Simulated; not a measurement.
{"series": "Ta adatoms on α-Al₂O₃(0001), with different endings", "what_changes": "the surface's ending", "about": "These values are gathered from the members' own records, and the series may have further members that aren't given here. A pair of members is compared in the methods that have both. The methods disagree on it if two put it in opposite orders, each by more than any stated margin, and it's otherwise too close to tell if one is within that margin. Signs are counted likewise. A percentage is null where the mean size is within the margin. Agreement between methods doesn't show that they're right.", "quantities": [{"quantity": "adsorption energy, in eV", "methods_and_checks": ["Plane-wave PAW in the DFT code. Sites and paths were searched on a learned potential that was corrected to each member's first method, and were converged in every semilocal one, while any hybrid's values are single points. An adsorption energy is from the clean slab and the free atom, and is negative where the atom binds. Against 26 measured adsorption energies of metal atoms, nearly all on metals, r²SCAN+rVV10's median error is 26% (0.53 eV; always guessing the measured median gives 15%), and it binds too strongly in 21. That misses our mark of 10%."], "members": [{"member": "bare α-Al₂O₃(0001)", "note": "Its own record lists a doubt.", "r²SCAN+rVV10": -3.797, "rev-vdW-DF2": -3.748, "PBEsol": -4.061, "HSE06+D3(BJ)": -3.665}, {"member": "hydroxylated α-Al₂O₃(0001), with 15.3 bridging OH per nm²", "note": "Its own record lists a doubt, and the adatom is only metastable on the surface. A rearranged structure has an adsorption energy of -7.44 eV in r²SCAN+rVV10. Its lowest site has opened a bond of the surface's caps.", "r²SCAN+rVV10": -4.401, "rev-vdW-DF2": -4.08, "PBEsol": -4.303, "HSE06+D3(BJ)": -4.252}], "agreement": {"margin": 0.02, "all methods": {"on_each_member's_sign": {"agree": 2, "disagree": 0}, "on_each_pair's_order": {"agree": 1, "disagree": 0}}, "rev-vdW-DF2 against r²SCAN+rVV10": {"on_each_member's_sign": {"agree": 2, "disagree": 0}, "on_each_pair's_order": {"agree": 1, "disagree": 0}, "mean_difference": 0.185, "mean_absolute_difference_as_percent_of_the_mean_size": 4.5, "mean_absolute_difference_in_changes_between_members_as_percent_of_their_mean_size": 45.0}, "PBEsol against r²SCAN+rVV10": {"on_each_member's_sign": {"agree": 2, "disagree": 0}, "on_each_pair's_order": {"agree": 1, "disagree": 0}, "mean_difference": -0.083, "mean_absolute_difference_as_percent_of_the_mean_size": 4.4, "mean_absolute_difference_in_changes_between_members_as_percent_of_their_mean_size": 59.9}, "HSE06+D3(BJ) against r²SCAN+rVV10": {"on_each_member's_sign": {"agree": 2, "disagree": 0}, "on_each_pair's_order": {"agree": 1, "disagree": 0}, "mean_difference": 0.141, "mean_absolute_difference_as_percent_of_the_mean_size": 3.4, "mean_absolute_difference_in_changes_between_members_as_percent_of_their_mean_size": 2.8}}}]}